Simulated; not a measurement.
{"formula": "Hf3TiC4", "space_group": "Pm-3m", "property": "electric field gradients and quadrupole couplings", "method": {"name": "r²SCAN", "program": "dft", "known_error": "In our tests on 74 crystals, 83 quadrupole couplings of various elements lay typically 10% from the measured ones, and within 25% four times in five, though small ones can be far off."}, "notes": ["The gradients are for atoms at rest. Vzz is the tensor's principal value of largest size. A coupling is the size of eQVzz/h, for the isotope's tabulated quadrupole moment Q (Stone, IAEA, INDC(NDS)-0833, 2021). A site's number counts its element's sites in the structure's order.", "Spin–orbit coupling is left out, which can move the gradients at and beside Hf. In our tests it moved some heavy elements' by next to nothing, and Bi's in Bi₂Se₃ by over half."], "values": {"sites": {"Hf": {"Vzz_1e21_V_per_m2": -3.65, "asymmetry": 0.0, "Vzz_axis": "along ⟨100⟩ (towards a neighbouring C)", "isotope": "177Hf", "quadrupole_coupling_size_MHz": 297, "highest_NQR_line_MHz": 63.7}, "Ti": {"Vzz_1e21_V_per_m2": 0.0}, "C1": {"Vzz_1e21_V_per_m2": 0.0}, "C2": {"Vzz_1e21_V_per_m2": 0.7, "asymmetry": 0.0}}}, "structure": {"cell": {"a": 4.575}, "sites": [["Hf", "3c", 0, 0.5, 0.5], ["Ti", "1a", 0, 0, 0], ["C", "1b", 0.5, 0.5, 0.5], ["C", "3d", 0.5, 0, 0]], "relaxed_in": "r²SCAN", "starting_structure": "a calculated one from the Alexandria database"}, "ground_state": {"method": "r²SCAN", "program": "dft", "energy_above_hull_meV_per_atom": 47, "magnetic_order": "none"}, "notes_on_the_results": {"notes": ["Among the atoms of Hf, Vzz lies along 3 different directions.", "At C2, a coarser mesh of k-points may change the gradient by up to a quarter, or by 0.04 × 10²¹ V/m² where it is small."]}, "run_times": {"this_property": ["r²SCAN single point with electric field gradients, 2 runs (8 atoms): 13 s (2,048 k-points) and 21 s (4,394 k-points) on 4 vCPUs (AMD EPYC)."]}}